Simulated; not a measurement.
{"material": "amorphous Si₅₅Al₄₀Ti₅ oxide", "family": "silicate glasses and oxynitrides", "design": {"base": "Si", "second": "Al", "second_percent": 40, "third": "Ti", "third_percent": 5, "fourth": null, "fourth_percent": 0, "nitrogen": 0}, "nominal_atomic_percent": {"Al": 14.29, "O": 64.29, "Si": 19.64, "Ti": 1.79}, "method": "One cell of this glass, which learned potentials quenched from the melt and DFT then relaxed. One cell's values scatter about the glass's. Springs kept the hot anions from pairing. So fast a quench leaves more disorder than a real glass has, and the composition may really crystallise or unmix. VASP then calculated the cells in r²SCAN+rVV10 at one k-point, without spin. A cell counts as relaxed if no force is over 0.15 eV/Å. A learned potential proposes how the ions follow a strain or a field, and directions in which it slides are pinned. That can leave one cell's modulus a fifth too high. The moduli are Voigt's averages, an upper bound. Neighbours are counted within 1.32 times the cation's usual distance to its three nearest anions, and their means are over the cations. The mean bond length averages each kind of bond's median. The formation energy is from the elements' crystals and molecules, whose runs had their own cutoff and k-meshes, with no correction. The electrons' responses are plain r²SCAN's. The spectrum is of independent electrons on a finer mesh, with the empty bands raised by HSE06's shift. Tauc's line is fitted where α is 30,000 to 200,000 per cm, and no gap is given where it ends well below the cells' lowest transitions. The index is at 633 nm, from ε∞ in a finite field, with that spectrum's dispersion.", "check_against_measurements": {"summary": "Against measurements on dense films and bulk glasses of oxides and oxynitrides, this method's mean error, and its root-mean-square error in a change, were: density 1% low and 5% (45 cases); Young's modulus 18% low and 21% (29 cases); index 1% high and 3% (34 cases); dielectric constant κ 3% low and 37% (76 cases); Tauc gap 13% low and 23% (31 cases, and 1 with no value). Over amorphous materials of all sorts, they were 1% high and 2% for 50 bond lengths, and 1% high and 13% for 53 coordination numbers. No formation energy or thermal conductivity was compared.", "properties": {"density": {"bar": "met", "least_change_taken_as_resolved": "12%"}, "Young's modulus": {"bar": "missed, with an error in a change of 21% (23% among films), against a bar of 11% and 64% for predicting no change", "least_change_taken_as_resolved": "26%"}, "refractive index": {"bar": "missed, with an error in a change of 4.1% among films, against a bar of 3.5% and 19% for predicting no change", "least_change_taken_as_resolved": "7%"}, "dielectric constant κ": {"bar": "missed, with an error in a change of 37% (45% among films), against a bar of 15% and 90% for predicting no change", "least_change_taken_as_resolved": "57%"}, "Tauc gap": {"bar": "missed, with an error in a change of 23%, against a bar of 9% and 39% for predicting no change", "least_change_taken_as_resolved": "26%"}, "mean bond length": {"bar": "missed, with an error in a change of 2.7% among films, against a bar of 2% and 22% for predicting no change", "least_change_taken_as_resolved": "4%"}, "mean coordination number": {"bar": "missed, with an error in a change of 13% (15% among films), against a bar of 10% and 69% for predicting no change", "least_change_taken_as_resolved": "17%"}}}, "atoms_in_the_cell": {"Al": 14, "O": 63, "Si": 19, "Ti": 2}, "density_g_per_cm3": 2.644, "youngs_modulus_gpa": 94.04, "mean_coordination": 4.171, "mean_bond_length_angstrom": 1.711, "formation_energy_ev_per_atom": -3.03, "bulk_modulus_gpa": 64.629, "shear_modulus_gpa": 37.392, "failures": [], "structure_from_the_learned_potential": {"cubic_cell_side_angstrom": 10.813, "positions_angstrom": {"Al": [[0.876, 10.158, 5.179], [0.337, 1.819, 1.096], [1.797, 4.362, 5.229], [3.968, 0.438, 3.802], [7.132, 7.667, 7.539], [9.299, 1.635, 5.014], [5.193, 1.84, 6.498], [5.138, 3.338, 4.102], [3.692, 1.661, 9.69], [8.533, 0.112, 1.037], [0.795, 0.539, 9.21], [8.904, 5.676, 1.065], [8.924, 3.201, 2.303], [5.04, 9.27, 5.765]], "O": [[0.522, 3.788, 6.323], [2.711, 5.104, 1.18], [8.551, 0.043, 4.829], [0.883, 1.857, 2.724], [3.09, 5.19, 6.073], [8.859, 2.835, 3.948], [0.203, 1.88, 8.335], [0.64, 3.44, 0.577], [10.319, 9.155, 6.088], [6.205, 8.094, 3.319], [9.994, 5.877, 4.786], [5.853, 8.117, 8.726], [2.352, 2.792, 4.758], [9.687, 5.96, 10.433], [0.974, 0.631, 0.061], [5.326, 5.234, 1.323], [6.814, 0.141, 1.335], [10.769, 6.839, 8.284], [0.492, 9.314, 3.735], [5.576, 3.672, 5.922], [7.561, 1.916, 8.968], [1.373, 5.183, 9.691], [0.189, 1.069, 5.134], [6.701, 9.041, 6.214], [8.466, 8.336, 8.551], [8.015, 4.655, 6.227], [1.362, 5.24, 3.775], [9.866, 4.806, 2.339], [10.812, 9.727, 8.755], [9.335, 1.734, 1.363], [4.077, 4.575, 3.508], [4.363, 0.869, 2.22], [4.345, 10.721, 6.677], [8.653, 10.65, 7.587], [8.438, 7.274, 6.277], [9.532, 9.679, 1.78], [4.167, 7.925, 6.54], [8.78, 10.574, 10.178], [1.68, 7.347, 6.44], [7.512, 6.013, 4.083], [4.678, 0.499, 10.481], [1.788, 9.906, 6.726], [7.951, 6.989, 1.64], [3.872, 7.078, 2.619], [4.738, 9.285, 1.419], [6.166, 3.101, 2.684], [3.377, 9.141, 8.674], [9.144, 2.28, 6.751], [8.726, 8.349, 3.822], [6.807, 1.279, 6.529], [2.314, 0.277, 4.348], [4.925, 2.167, 8.352], [7.849, 4.195, 1.154], [10.624, 7.17, 2.494], [3.501, 6.539, 8.356], [4.762, 1.68, 4.767], [4.403, 9.481, 4.095], [9.955, 4.284, 8.468], [6.509, 4.202, 8.369], [5.895, 3.059, 10.718], [2.565, 0.736, 8.588], [6.14, 6.267, 6.921], [2.998, 3.106, 10.251]], "Si": [[3.054, 6.582, 6.768], [1.955, 4.178, 0.041], [10.144, 8.705, 2.854], [10.754, 5.767, 3.353], [6.496, 4.722, 6.833], [3.054, 10.337, 7.628], [10.494, 3.121, 7.488], [9.111, 9.729, 8.915], [10.659, 5.521, 9.266], [5.22, 0.052, 1.111], [8.016, 1.324, 7.54], [8.514, 5.931, 5.381], [3.924, 5.471, 2.184], [1.427, 1.665, 4.166], [4.742, 8.423, 2.752], [7.571, 7.317, 3.128], [6.228, 3.891, 1.287], [6.241, 2.844, 9.165], [4.367, 7.902, 8.327]], "Ti": [[8.495, 9.304, 5.598], [0.457, 8.278, 7.414]]}}, "structure_relaxed_by_dft": {"cubic_cell_side_angstrom": 10.817, "positions_angstrom": {"Al": [[0.88, 10.157, 5.19], [0.331, 1.819, 1.1], [1.802, 4.362, 5.222], [3.967, 0.437, 3.803], [7.133, 7.665, 7.536], [9.306, 1.634, 5.012], [5.195, 1.834, 6.499], [5.133, 3.333, 4.108], [3.707, 1.667, 9.679], [8.535, 0.126, 1.039], [0.802, 0.541, 9.214], [8.903, 5.678, 1.075], [8.917, 3.205, 2.307], [5.043, 9.274, 5.769]], "O": [[0.521, 3.785, 6.309], [2.715, 5.108, 1.175], [8.555, 0.045, 4.834], [0.857, 1.85, 2.736], [3.088, 5.203, 6.063], [8.855, 2.837, 3.952], [0.209, 1.872, 8.322], [0.653, 3.437, 0.586], [10.326, 9.161, 6.091], [6.207, 8.095, 3.327], [10.011, 5.884, 4.79], [5.862, 8.1, 8.74], [2.354, 2.787, 4.759], [9.697, 5.941, 10.448], [0.957, 0.627, 0.065], [5.328, 5.246, 1.325], [6.817, 0.169, 1.335], [10.757, 6.829, 8.287], [0.481, 9.323, 3.745], [5.584, 3.67, 5.916], [7.572, 1.923, 8.975], [1.375, 5.177, 9.69], [0.188, 1.062, 5.144], [6.702, 9.04, 6.223], [8.474, 8.347, 8.539], [8.03, 4.654, 6.231], [1.369, 5.233, 3.764], [9.864, 4.806, 2.346], [0.002, 9.737, 8.752], [9.332, 1.745, 1.359], [4.079, 4.575, 3.509], [4.352, 0.869, 2.218], [4.352, 10.72, 6.689], [8.666, 10.66, 7.588], [8.45, 7.279, 6.28], [9.518, 9.696, 1.794], [4.17, 7.927, 6.544], [8.79, 10.583, 10.185], [1.674, 7.368, 6.447], [7.525, 6.016, 4.086], [4.683, 0.507, 10.483], [1.787, 9.92, 6.732], [7.956, 6.997, 1.642], [3.87, 7.086, 2.621], [4.76, 9.291, 1.42], [6.161, 3.101, 2.686], [3.383, 9.142, 8.678], [9.15, 2.279, 6.748], [8.729, 8.353, 3.833], [6.809, 1.278, 6.537], [2.313, 0.268, 4.344], [4.933, 2.168, 8.35], [7.846, 4.203, 1.166], [10.623, 7.177, 2.498], [3.491, 6.54, 8.36], [4.762, 1.674, 4.77], [4.407, 9.488, 4.099], [9.961, 4.276, 8.464], [6.517, 4.208, 8.362], [5.902, 3.073, 10.718], [2.57, 0.733, 8.604], [6.142, 6.271, 6.905], [3.009, 3.108, 10.246]], "Si": [[3.049, 6.594, 6.767], [1.965, 4.177, 0.04], [10.139, 8.714, 2.862], [10.762, 5.769, 3.35], [6.503, 4.726, 6.823], [3.054, 10.34, 7.636], [10.498, 3.114, 7.476], [9.119, 9.739, 8.918], [10.662, 5.51, 9.27], [5.223, 0.06, 1.113], [8.02, 1.328, 7.544], [8.53, 5.932, 5.385], [3.923, 5.478, 2.188], [1.423, 1.657, 4.171], [4.745, 8.43, 2.758], [7.577, 7.323, 3.134], [6.225, 3.897, 1.29], [6.248, 2.853, 9.165], [4.372, 7.898, 8.341]], "Ti": [[8.5, 9.316, 5.618], [0.44, 8.274, 7.429]]}}, "run_times": ["melt and quench on the learned potential PET-MAD-S 1.6 (with VASP's single points, to correct its pressure), 6 runs (98 to 101 atoms): 4,562 to 8,018 s each on 4 vCPUs (AMD EPYC, Intel Xeon).", "r²SCAN+rVV10 relaxation in VASP, 6 runs (98 to 101 atoms): 219 to 543 s each on 16 vCPUs (AMD EPYC, Intel Xeon).", "r²SCAN response to a field in VASP, 4 runs (98 to 101 atoms): 1,116 to 1,881 s each on 16 vCPUs (AMD EPYC).", "r²SCAN+rVV10 force constants in VASP, 4 runs (98 to 101 atoms): 425 to 674 s each on 16 vCPUs (AMD EPYC).", "r²SCAN+rVV10 elastic constants in VASP, 6 runs (98 to 101 atoms): 938 to 1,543 s each on 16 vCPUs (AMD EPYC).", "HSE06 levels in VASP, 4 runs (98 to 101 atoms): 106 to 249 s each on 16 vCPUs (AMD EPYC).", "r²SCAN optical spectrum in VASP, 4 runs (98 to 101 atoms): 571 to 705 s each on 16 vCPUs (AMD EPYC)."]}